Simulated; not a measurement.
{"formula": "Pb2OSe", "space_group": "Pnma", "property": "electric field gradients and quadrupole couplings", "method": {"name": "r²SCAN", "program": "dft", "known_error": "In our tests on 74 crystals, 83 quadrupole couplings of various elements lay typically 10% from the measured ones, and within 25% four times in five, though small ones can be far off."}, "notes": ["The gradients are for atoms at rest. Vzz is the tensor's principal value of largest size. A coupling is the size of eQVzz/h, for the isotope's tabulated quadrupole moment Q (Stone, IAEA, INDC(NDS)-0833, 2021). A site's number counts its element's sites in the structure's order.", "Spin–orbit coupling is left out, which can move the gradients at and beside Pb. In our tests it moved some heavy elements' by next to nothing, and Bi's in Bi₂Se₃ by over half.", "We haven't compared a gradient at Pb1 and Pb2 with measurement, so the known error doesn't cover it.", "The remaining notes are on the crystal's structure and ground state.", "With spin–orbit coupling a gap in r²SCAN is usually too narrow, so it needn't be nearer the real one than the gap without."], "caution": "The crystal's structure or ground state is in some doubt; see the notes after the results.", "structure": {"cell": {"a": 7.763, "b": 3.925, "c": 13.321}, "sites": [["Pb", "4c", 0.0912, 0.25, 0.2348], ["Pb", "4c", 0.243, 0.25, 0.9563], ["O", "4c", 0.3033, 0.25, 0.3644], ["Se", "4c", 0.0735, 0.25, 0.6385]], "relaxed_in": "r²SCAN", "starting_structure": "a calculated one from the Open Quantum Materials Database"}, "values": {"sites": {"Pb1": {"Vzz_1e21_V_per_m2": -16.5, "asymmetry": 0.31}, "Pb2": {"Vzz_1e21_V_per_m2": 24.6, "asymmetry": 0.47}, "O": {"Vzz_1e21_V_per_m2": 3.67, "asymmetry": 0.45, "Vzz_axis": "along b", "isotope": "17O", "quadrupole_coupling_size_MHz": 2.27, "highest_NQR_line_MHz": 0.657}, "Se": {"Vzz_1e21_V_per_m2": -6.2, "asymmetry": 0.7}}}, "ground_state": {"method": "r²SCAN", "program": "dft", "energy_above_hull_meV_per_atom": 119, "magnetic_order": "none"}, "notes_on_the_results": {"notes": ["By Löwdin's projections, O's p orbital along the axis of Vzz holds 1.59 electrons, and the two across it 1.69 each on average. These counts move charge from anions to cations, so they compare only between sites with like neighbours, and to about 0.03 electron. In our tests an imbalance of under 0.2 electron followed the gradient poorly.", "The remaining notes are on the crystal's structure and ground state.", "Another structure of this formula, one from Alexandria in space group P2_1/m, lies 60 meV per atom below the crystal.", "Spin–orbit coupling narrows the gap in r²SCAN little, if at all. In our tests on such compounds of Pb, Bi or Po, that gap was typically 20 to 30% narrower than HSE06's, which may itself be too wide."]}, "run_times": {"this_property": ["r²SCAN single point with electric field gradients (16 atoms, 120 k-points): 49 s on 4 vCPUs (Intel Xeon).", "r²SCAN single point (16 atoms, 120 k-points): 55 s on 4 vCPUs (Intel Xeon).", "Together these used 6.9 vCPU-minutes."]}}